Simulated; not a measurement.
{"formula": "CdGeP2", "space_group": "I-42d", "property": "point defect", "of": {"defect": "Li on Cd's site"}, "method": {"name": "DD-RSH-CAM supercell at one k-point, with the atoms held where r²SCAN left them after a search in PBEsol, and corrected for its size", "program": "VASP 6.6.1, with our DFT code for the band gap and the permittivities, and pydefect 0.10.1 for the correction", "known_error": "Four deep acceptors' levels were 0.4 to 1.2 eV deeper than measured."}, "notes": ["Charges from +3 to −1 were calculated, in a supercell of 48 atoms whose images lie 10.6 Å apart. There, at one mean-value k-point, away from Γ, VASP relaxed 13 defect structures with PBEsol, and then, with r²SCAN, the best at each charge that the defect held. A relaxation stops, often at its first step in the second functional, once it is predicted to gain under 4 meV more in the first or 8 meV in the second, and that gain is counted. One that runs out of steps may have up to 50 meV left. The size correction (after Kumagai and Oba) uses a static permittivity of 13.2 to 13.3 by axis.", "Only the nearest neighbours are listed, so longer bonds may be left out.", "A shallow level's depth isn't the hybrid's own, since the model takes its mass and permittivity from the study in r²SCAN.", "The remaining notes are on the crystal's structure and ground state.", "The gap in r²SCAN is typically 20 to 30% too narrow, by our tests."], "structure": {"cell": {"a": 5.76, "c": 10.828}, "sites": [["Cd", "4a", 0, 0, 0], ["Ge", "4b", 0, 0, 0.5], ["P", "8d", 0.2834, 0.25, 0.125]], "relaxed_in": "r²SCAN", "starting_structure": "a measured one from the Crystallography Open Database"}, "values": {"host_band_gap_eV": 1.71, "stable_charges": [0, -1], "transition_levels": [{"charges": "0/-1", "above_valence_band_eV": 0.02, "below_conduction_band_eV": 1.68, "kind": "shallow acceptor"}]}, "ground_state": {"method": "r²SCAN", "program": "our DFT code", "energy_above_hull_meV_per_atom": 0, "magnetic_order": "none"}, "notes_on_the_results": {"notes": ["VASP then ran DD-RSH-CAM on two of the defect's structures and on the perfect cell, with the atoms held. Those are the states that were stable in r²SCAN or might become so, and the hybrid hasn't tested any other charge. The valence-band top is the perfect cell's highest level, moved by r²SCAN's step from its k-point to the true top, and the gap of 1.7 eV is DD-RSH-CAM's by our DFT code. DD-RSH-CAM's share of exact exchange falls from 100% at short range to 9% at long range, which is the inverse of the crystal's electronic permittivity, and is half way between at 0.4 Å.", "As the Fermi level rises through the gap, the defect's charge goes from 0 to −1. (0/−1) is shallow: no deeper state of its hole was found, and a hydrogen-like model with a calculated band mass of 0.31 free-electron masses binds it by roughly 0.024 eV. No positive state was found to be stable in the gap.", "Counting from the valence-band top, the study from r²SCAN's energies, in HSE06's gap of 1.7 eV, has (0/−1) shallow, about 0.024 eV from the valence-band top by a hydrogen-like model.", "At a charge of −1, it has 4 P at 2.46 Å, where Cd had 4 P at 2.56 Å."]}, "run_times": {"this_property": ["Our DFT code, r²SCAN DFPT permittivity and Born charges with their ground state, 2 runs (8 atoms): 2.7 min (147 k-points, 256-point k-mesh for the field's response in a reduced basis) and 15 min (600 k-points, 1,152-point non-uniform k-mesh for the field's response in a reduced basis) on 16 vCPUs (Intel Xeon).", "Our DFT code, RPA@r²SCAN dielectric matrix at one q-point with its ground state (8 atoms, 4 k-points, 749 empty bands, 150 eV screening cutoff): 12 s on 16 vCPUs (Intel Xeon).", "Our DFT code, DD-RSH-CAM single point (8 atoms, 75 k-points): 20 s on 16 vCPUs (AMD EPYC).", "Our DFT code, DD-RSH-CAM's screened stand-in single point with band energies (8 atoms, 75 k-points, bands at 3 k-points): 85 s on 16 vCPUs (AMD EPYC).", "Our DFT code, r²SCAN single point (8 atoms, 75 k-points): 7 s on 4 vCPUs (Intel Xeon).", "Our DFT code, HSE06 single point with band energies (8 atoms, 75 k-points, bands at 3 k-points): 31 s on 16 vCPUs (AMD EPYC).", "Our DFT code, r²SCAN single point with band energies (8 atoms, 5×5×5 k-mesh, bands at 4 k-points): 11 s on 4 vCPUs (Intel Xeon).", "Our DFT code, r²SCAN DFPT Γ-point phonons, permittivity and Born charges with their ground state (8 atoms, 147 k-points, 256-point k-mesh for the field's response in a reduced basis): 2.2 min on 16 vCPUs (AMD EPYC).", "pydefect, finite-size charge corrections, 15 runs: 1 to 3 s each on 4 vCPUs, summing to 30 s.", "Its runs, timed or not, include those on the perfect crystal, and the semilocal search for the defect's structures."]}}